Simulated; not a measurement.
{"formula": "Hg3Te2I2", "space_group": "C2/c", "property": "refractive index and optical absorption", "method": {"name": "r²SCAN+rVV10 by independent particles, moved to HSE06's gap, without excitons, local fields, phonons or spin–orbit coupling", "program": "dft", "known_error": "In our tests on 54 crystals with direct gaps over 1.2 eV, it missed the refractive index measured below the gap by 3% on average, while Abbe numbers were about a quarter too high, and absorption near the edge was often only half the measured."}, "notes": ["If p, d or f levels of Hg, Te and I form a band edge, spin–orbit coupling mixes them, which can shrink the spread between polarisations.", "The onsets share the error of HSE06's gap. In our tests on 150 semiconductors to which it gave 1 to 4 eV, HSE06 missed the measured gap by 0.3 eV on average, and was up to about 1 eV too narrow in ionic ones.", "Coordinates of k are in the reciprocal axes of the conventional cell.", "The remaining notes are on the crystal's structure and ground state.", "The gap in r²SCAN+rVV10 is typically 20 to 30% too narrow, by our tests.", "With spin–orbit coupling a gap in r²SCAN+rVV10 is usually too narrow, so it needn't be nearer the real one than the gap without."], "caution": "Some of these results are doubtful; see the notes after them.", "values": {"refractive_index_at_long_wavelengths": 2.76, "electronic_permittivity": 7.6, "refractive_index_at_589_nm": 3.18, "refractive_index_at_589_nm_by_polarisation": {"along b": 3.1, "at 17° from a": 3.16, "at 27° from c": 3.28}, "birefringence_at_long_wavelengths": 0.066, "birefringence_at_589_nm": 0.176, "abbe_number": null, "onset_of_direct_absorption_at_1_per_μm_eV": 2.28, "onset_above_band_gap_eV": 0.04, "onset_of_direct_absorption_at_10_per_μm_eV": 2.68, "direct_absorption_at_589_nm_per_μm": 0, "efficiency_of_an_ideal_solar_cell_0.5_μm_thick_by_direct_absorption_percent": 16.5}, "structure": {"cell": {"a": 14.306, "b": 9.71, "c": 14.455, "beta": 100.12}, "sites": [["Hg", "4c", 0.25, 0.25, 0], ["Hg", "4e", 0, 0.6771, 0.25], ["Hg", "8f", 0.0253, 0.2756, 0.485], ["Hg", "8f", 0.1243, 0.0112, 0.1736], ["Te", "8f", 0.1426, 0.2647, 0.6541], ["Te", "8f", 0.1441, 0.2827, 0.1357], ["I", "8f", 0.1091, 0.0175, 0.3868], ["I", "8f", 0.1303, 0.4801, 0.3839]], "relaxed_in": "r²SCAN+rVV10", "starting_structure": "a measured one from the Crystallography Open Database"}, "ground_state": {"method": "r²SCAN+rVV10", "program": "dft", "energy_above_hull_meV_per_atom": 0, "magnetic_order": "none"}, "notes_on_the_results": {"notes": ["Every transition is moved up by 0.47 eV, which makes the least direct gap 2.24 eV, as in HSE06. That is also its band gap.", "The transition across r²SCAN+rVV10's least direct gap, at a point near k = (0.05, 0, −0.04), is allowed: its Kane energy 2|p|²/m is 1.79 eV, as a mean over polarisations. Another strong transition lies only 0.09 eV higher, and isn't counted.", "Some polarisation reaches 1 per μm at 2.24 eV, and at 2.43 eV all of them do, a spread of 0.19 eV. The first polarisation lies at 35° from c and the last along b, 90° apart.", "Up to 9 eV, the mean ε₂, smoothed by 0.1 eV, has a peak of 13 at 3.9 eV.", "The mean index rises by 0.5312 from 656 to 486 nm, for an Abbe number of 4.1, which doesn't count, since the crystal absorbs at or near those wavelengths.", "Sunlight (AM1.5G) offers 10.0 mA/cm² above the band gap of 2.24 eV, of which a film 500 nm thick on a mirror, with no reflection at its front, absorbs 9.2. With only the radiative loss of a perfect absorber with that gap, a film's efficiency would be 16.5%.", "Spin–orbit coupling, which is left out, narrows the least direct gap by 0.29 eV, and may move the onsets by as much. The absorption at 589 nm could then be much stronger.", "The remaining notes are on the crystal's structure and ground state.", "The ground state's band edges weren't searched for again with spin–orbit coupling, so its gap with that may be too wide."]}, "run_times": {"this_property": ["HSE06 single point with band energies (28 atoms, 9 k-points, bands at 6 k-points): 83 s on 32 vCPUs (Intel Xeon).", "r²SCAN+rVV10 single point with independent-particle optics (28 atoms, 18 k-points, 420 bands, k·p interpolation between the k-points): 64 s on 16 vCPUs (AMD EPYC).", "r²SCAN+rVV10 single point with independent-particle optics (28 atoms, 18 k-points, 1 k-point for the optics, 57 empty bands): 33 s on 16 vCPUs (AMD EPYC).", "Together these used 70 vCPU-minutes."]}}